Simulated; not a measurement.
{"formula": "Ca3BiTe4", "space_group": "I4/mmm", "property": "plasma frequency and Fermi velocity", "method": {"name": "r²SCAN+rVV10", "program": "The DFT code and BoltzTraP2 26.3.1", "known_error": "In our tests on 28 metals, its plasma frequencies missed the measured ones by 13% in the median and were mostly too high, most of all in the magnets Fe and FeSn, at 1.7 and 2.6 times the measured."}, "notes": ["BoltzTraP2 interpolated the bands from 9866 irreducible k-points. The sums over the Fermi surface are at 300 K, without spin–orbit coupling. The plasma frequency is Drude's, unscreened. All electrons are taken to have one mean free path λ, which isn't calculated. Correlations that make electrons heavier are left out."], "values": {"plasma_frequency_eV": 4.26, "rms_fermi_velocity_1e5_m_per_s": 14.7, "resistivity_times_mean_free_path_1e-16_ohm_m2": 39.6, "lowest_plasma_frequency_eV": 0.22, "highest_plasma_frequency_eV": 5.22, "resistivity_times_mean_free_path_along_best_axis_1e-16_ohm_m2": 26.4, "resistivity_times_mean_free_path_along_worst_axis_1e-16_ohm_m2": null}, "structure": {"cell": {"a": 6.434, "c": 12.635}, "sites": [["Ca", "2a", 0, 0, 0], ["Ca", "4d", 0, 0.5, 0.25], ["Bi", "2b", 0, 0, 0.5], ["Te", "4c", 0, 0.5, 0], ["Te", "4e", 0, 0, 0.251]], "relaxed_in": "r²SCAN+rVV10", "starting_structure": "a calculated one from the Alexandria database"}, "ground_state": {"method": "r²SCAN+rVV10", "program": "dft", "energy_above_hull_meV_per_atom": 84, "magnetic_order": "none"}, "notes_on_the_results": {"notes": ["The plasma frequency is 5.22 eV in the ab plane and 0.22 along c, with a root mean square of 4.26. On their own k-mesh, these sums have 0.11 states per eV and atom at the Fermi level.", "The resistivity times λ is 26.4 × 10⁻¹⁶ Ω m² in the ab plane and 14000 along c, with a harmonic mean of 39.6. A product of over 999 isn't given as a value, since it is only rough, and the k-mesh's noise can make it far too low."]}, "run_times": {"this_property": ["r²SCAN+rVV10 single point with band energies (8 atoms, 200 k-points, bands at 38 k-points): 15 s on 4 vCPUs (Intel Xeon).", "r²SCAN+rVV10 single point with band energies, 16 runs (8 atoms, 200 k-points): from 8 s (bands at 84 k-points) to 69 s (bands at 2,467 k-points) on 16 vCPUs, summing to 8.6 min.", "BoltzTraP2, band interpolation and Boltzmann transport, 5 runs (8 atoms, 2 bands): from 5 s (38 irreducible k-points) to 14 s (1,221 irreducible k-points) on 4 vCPUs (Intel Xeon), summing to 37 s.", "BoltzTraP2, band interpolation and Boltzmann transport, 2 runs (8 atoms, 2 bands): 60 s (3,520 irreducible k-points) and 9.2 min (9,866 irreducible k-points) on 32 vCPUs (AMD EPYC).", "Together these used 7.8 vCPU-hours."]}}